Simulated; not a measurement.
{"formula": "Ca2RuNbO6", "space_group": "P2_1/m", "property": "orbital make-up of the electronic states", "method": {"name": "r²SCAN, with Löwdin's projections of the states", "program": "our DFT code", "known_error": "In our tests on 61 crystals, our DFT code and VASP agreed within 0.05 eV on a centre and 1 point on a share nine times in ten, but another choice of orbitals often changes a share by 10 to 60% of itself, and typically moves a centre by 0.1 eV, or by 0.3 for an early metal's d and 0.7 for a metal's p."}, "notes": ["Our DFT code projects the states on free atoms' orbitals, made orthogonal by Löwdin's method, and our own script averages over energy, so counts and shares are approximate.", "A shell's centre is the mean energy of the middle 80% of its filled states, over all its element's atoms, and its marks are the means around their 10% and 90% points. Its count includes its share of the bonds, so a formally empty shell has one too.", "What a shell has below the lowest energy that is counted, as in the 2s bands of N, O and F, is left out, so its count can be short.", "Energies are from the Fermi level, and states are counted down to −12 eV. A shell may have gaps between its marks, so its centre is a mean and needn't be a level. Weight in a distant band can pull a mark far out, and the centre too.", "Densities of states are of both spins, and are converged to about 5%, except beside narrow peaks and in dips. Those at the Fermi level are averaged over about 0.1 eV, so beside a steep edge they take in its tail.", "The rest of the states lies in shells that aren't named, such as most elements' outer s, or in no orbital, as between the atoms. Most metals' empty p shells aren't projected on, so their neighbours' counts and shares take in part of that weight.", "The empty d shell of Ca is projected on for the shares, and not for the counts.", "The d shell of Ca is wide enough to take in part of the neighbours' states, so its weight at the Fermi level can be too high.", "The remaining notes are on the crystal's structure and ground state.", "Without a U, r²SCAN can turn an insulating oxide or halide with moments into a metal.", "r²SCAN can give a metal moments that are too large, or that the real one lacks, and can choose the wrong order."], "caution": "The crystal's structure or ground state is in some doubt; see the notes after the results.", "structure": {"cell": {"a": 5.416, "b": 7.726, "c": 5.629, "beta": 89.99}, "sites": [["Ca", "2e", 0.0122, 0.25, 0.4338], ["Ca", "2e", 0.4811, 0.25, 0.9521], ["Ru", "2a", 0, 0, 0], ["Nb", "2d", 0.5, 0, 0.5], ["O", "2e", 0.5943, 0.25, 0.5295], ["O", "2e", 0.904, 0.25, 0.0256], ["O", "4f", 0.2072, 0.0467, 0.6983], ["O", "4f", 0.3037, 0.0488, 0.2131]], "relaxed_in": "r²SCAN", "starting_structure": "a calculated one from the Open Quantum Materials Database"}, "values": {"filled_shells": {"Ru 4d": {"electrons_per_atom": 6.3, "centre_eV": -2.97, "lower_mark_eV": -6.9, "upper_mark_eV": -0.4}, "Nb 4d": {"electrons_per_atom": 2.6, "centre_eV": -6.28, "lower_mark_eV": -7.5, "upper_mark_eV": -2.8}, "O 2p": {"electrons_per_atom": 5.0, "centre_eV": -4.93, "lower_mark_eV": -7.0, "upper_mark_eV": -3.1}}, "states_at_the_fermi_level_per_eV_per_atom": 0.082, "mean_states_per_eV_per_atom_in_ranges_from_the_fermi_level": {"−1.5 to 0 eV": 0.3, "−0.3 to 0 eV": 0.12, "0 to 0.3 eV": 0.13, "0 to 1.5 eV": 0.22}, "shares_at_the_fermi_level_percent": {"Ru 4d": 70, "O 2p": 23, "Nb 4d": 4, "Ca 3d": 2, "the rest": 2}, "states_at_the_fermi_level_per_eV_per_atom_of_its_element": {"Ca 3d": 0.008, "Ru 4d": 0.57, "Nb 4d": 0.029, "O 2p": 0.031}}, "ground_state": {"method": "r²SCAN", "program": "our DFT code", "energy_above_hull_meV_per_atom": 28, "magnetic_order": "ferromagnetic", "kind_of_order_is_decided_in_this_method": false}, "notes_on_the_results": {"notes": ["Within 1.5 eV of the Fermi level the density of states, per eV and atom and averaged over about 0.1 eV, is highest (0.55) at +1.40 eV. Within 1.5 eV of the Fermi level it is lowest (0.063) at +0.90 eV.", "The remaining notes are on the crystal's structure and ground state.", "The magnetic order is undecided, since the lowest states are too close to rank with confidence.", "The ground state leaves out spin–orbit coupling, which is strong on Ru, and can change or remove the moments, and with them the order and any gap."]}, "run_times": {"this_property": ["Our DFT code, r²SCAN single point with density of states, 2 runs (20 atoms, 245 k-points, 1,296-point k-mesh for the density of states, spin-polarised): 2.2 to 2.5 min each on 16 vCPUs (AMD EPYC).", "Of these, the runs added for the analysis of the shells (methods run: r²SCAN) used 36 vCPU-minutes.", "Of these, the runs added for the analysis of the Fermi level (methods run: r²SCAN) used 40 vCPU-minutes.", "A calculation may also rest on runs that weren't added for it."]}}